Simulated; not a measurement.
{"material": "amorphous Ta₀.₈Y₀.₂O₂.₃ on Si", "family": "amorphous insulators on silicon, germanium and other cubic channels", "design": {"channel": "Si", "host": "Ta", "guest": "Y", "share": 0.2, "nitrogen": 0}, "what": "band alignment of amorphous Ta₀.₈Y₀.₂O₂.₃ and Si(001), as the mean of 10 stacks", "method": "A stack is periodic, with two abrupt interfaces on Si(001), and has no native oxide, interlayer, hydrogen or fixed charge. The insulator has just enough extra anions to take the electrons of the faces' cut bonds. The insulator was melted and quenched between the faces by the learned potential PET-MAD, with every mass set to 25 u, under restraints that keep the channel whole, its back bonds free of anions, the anions apart and the film unpolarised. Then r²SCAN relaxed it for up to about eight steps at one k-point, with the channel's inner planes held, and lined up the two sides by the potentials at their atoms. The insulator's edges are medians over 6 cells of the glass alone, which PET-MAD quenched and r²SCAN relaxed. They are from PBE0 with 1/ε∞ of exact exchange, in one snapshot of PET-MAD's zero-point and 300 K vibrations. The channel's edges are HSE06's at r²SCAN's lattice, with the valence edge raised as spin–orbit coupling raises r²SCAN's. The code is our DFT code, but for the channel's lattice and spin–orbit shift and the glass's ε∞, which are VASP's. The optical permittivity is from r²SCAN in VASP.", "check_against_measurements": {"summary": "This method failed its check, against internal photoemission from one group on 12 channels and photoemission from seven groups on silicon. Between channels, a change in the insulator's conduction edge over the channel's valence edge was 0.68 eV off (root mean square), where 0.5 was allowed and predicting no change gives 0.70. A change of insulator was 0.69 eV off for electrons, against 0.64, and 0.87 for holes, against 0.92. Without silica, both were about twice as far off as predicting no change. Against internal photoemission, the conduction edges of insulators other than silica lay 0.5 eV too low on silicon, on average, and 0.5 eV too high on germanium. Barriers for holes were 0.7 eV too high on average, and Al₂O₃'s and HfO₂'s on silicon 0.9 to 2.3 eV too high. Nine of the alloy channels weren't compared, SiGe among them. The channel's gap, which the barrier for electrons subtracts, is unchecked, as are the density, the permittivity and the bonds.", "properties": {}}, "caveats": ["The potential feels no long-range field, and it sets where the ions near the interface end up, and so the interface's dipole. Melting eight pairs again in r²SCAN moved their mean barriers by up to 0.7 eV, and the standard errors leave that out.", "A stack has a gap if r²SCAN gives it over 0.3 eV at its one k-point. The others are averaged in, and the mean is unsound if they are the majority.", "By our own rule, a cell is partly crystallised if its cations' strongest Bragg peak is over half a perfect crystal's. Glassy ones have 0.15 to 0.4 of it, and some lie between.", "The hybrid's gaps of these glasses can miss those of real films by about 2 eV either way. Silica's is 9.9 eV against a measured 8.9 (Afanas'ev and Stesmans, 2000)."], "against_photoemission": "This very pair wasn't compared. In the check's Ta₂O₅ on Si, the barrier for holes is 0.53 eV above one group's measured value. This design may miss by another amount.", "percent_of_stacks_with_a_gap": 90.0, "channel_gap_ev": 1.117, "values": {"electron_barrier_ev": 0.759, "hole_barrier_ev": 3.694, "insulator_gap_ev": 5.57, "density_g_cm3": 7.007, "optical_permittivity": 3.989}, "standard_errors_of_sampling": {"electron_barrier_ev": 0.107, "hole_barrier_ev": 0.117, "insulator_gap_ev": 0.098, "density_g_cm3": 0.1, "optical_permittivity": 0.059}, "standard_deviation_between_stacks_ev": 0.303, "with_the_glass_edges_from": {"r2scan": {"electron_barrier_ev": 0.092, "hole_barrier_ev": 2.816}, "hse06": {"electron_barrier_ev": 0.437, "hole_barrier_ev": 3.49}, "dielectric_dependent_pbe0_at_rest": {"electron_barrier_ev": 0.837, "hole_barrier_ev": 3.888}}, "partly_crystallised_but_counted_with_the_rest": {"stacks": "0 of 10", "cells_of_the_glass": "0 of 6"}, "definitions": "The barrier for holes is the channel's valence edge less the insulator's, and that for electrons is the insulator's conduction edge less the channel's. By our own rule, the glass's valence edge passes over one filled level for every 20 anions, which in oxides usually puts it 0.2 to 0.7 eV under the highest, and with nitrogen can put it further. Its conduction edge passes over up to as many empty levels that are spread over fewer than ten atoms.", "run_times": ["r²SCAN and HSE06 on the channel's crystal in our DFT code (8 atoms): 26 s on 16 vCPUs (Intel Xeon).", "melt, quench and vibrations of the glass with PET-MAD, 6 runs (99 atoms): 1,159 to 2,492 s each on 4 vCPUs (AMD EPYC, Intel Xeon).", "r²SCAN relaxation of the glass in our DFT code, 6 runs (99 atoms): 208 to 518 s each on 16 vCPUs (AMD EPYC, Intel Xeon).", "levels of the glass in our DFT code, once with HSE06 and twice with dielectric-dependent PBE0, 6 runs (99 atoms): 199 to 825 s each on 16 vCPUs (AMD EPYC, Intel Xeon).", "melt and quench of the insulator on the channel with PET-MAD, 10 runs (216 atoms): 879 to 1,238 s each on 16 vCPUs (AMD EPYC).", "r²SCAN relaxation of the stack in our DFT code, 10 runs (216 atoms): 100 to 479 s each on 16 vCPUs (Intel Xeon)."]}